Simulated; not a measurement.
{"formula": "LaMnNiSi2", "space_group": "I-4m2", "property": "relaxed structure and formation energy", "method": {"name": "r²SCAN", "program": "dft", "known_error": "On magnetic metals in our tests, it missed measured formation enthalpies by 0.08 eV per atom and volumes by 2% on average. Its competing phases and elements may have used any of our builds. Put on one zero, their energies agreed within 0.13 meV per atom in nine of ten, but about one magnetic run in fifty ended in another state."}, "notes": ["A learned potential took the relaxation's first steps, and DFT finished it. No distortion of lower symmetry was looked for, except any that an order of spins or orbitals brings, so the crystal may be unstable against one.", "The hull is built from a list of measured and predicted phases of these elements, in the same method. Most of those were relaxed by a learned potential and then loosely by DFT, which in a few left the potential's cell as it was.", "In our tests the cohesive energies of 22 transition metals missed by 0.4 eV per atom on average, and a compound carries its elements' errors in proportion.", "The states at the Fermi level are averaged over about 0.1 eV.", "Our list of phases has no other structure of this formula, so none was compared.", "r²SCAN can give a metal moments that are too large, or that the real one lacks, and can choose the wrong order."], "values": {"formation_energy_eV_per_atom": -0.693, "energy_above_hull_meV_per_atom": 12, "cohesive_energy_eV_per_atom": 4.92, "band_gap_eV": 0.0, "states_at_fermi_level_per_eV_per_atom": 0.37, "unenhanced_sommerfeld_coefficient_mJ_per_K2_per_mol_of_atoms": 0.87, "density_g_per_cm3": 5.92, "volume_Å3_per_atom": 17.32, "magnetic_order": "ferromagnetic", "kind_of_order_is_decided_in_this_method": true, "net_moment_μB_per_formula_unit": 4.02, "dimensions_of_bonding": 3, "is_polar": false, "nearest_neighbours_Å": {"Mn–Si": 2.43, "Ni–Si": 2.43, "La–Si": 3.19}, "neighbours": {"La": "8 Si at 3.19 Å, 4 Mn at 3.26 Å and 4 Ni at 3.26 Å [2 more Si at 3.79 Å]", "Mn": "4 Si at 2.43 Å, 4 Ni at 2.93 Å and 4 La at 3.26 Å", "Ni": "4 Si at 2.43 Å, 4 Mn at 2.93 Å and 4 La at 3.26 Å", "Si": "2 Mn at 2.43 Å, 2 Ni at 2.43 Å, 1 Si at 2.51 Å and 4 La at 3.19 Å [1 more La at 3.79 Å]"}, "lowest_mixture_of_other_formulas": [{"formula": "LaMn2Si2", "space_group": "I4/mmm", "share_of_atoms": 0.5, "formation_energy_eV_per_atom": -0.631, "structure_is_from": "the Materials Project"}, {"formula": "LaNi2Si2", "space_group": "I4/mmm", "share_of_atoms": 0.5, "formation_energy_eV_per_atom": -0.778, "structure_is_from": "the Materials Project"}], "energy_above_that_mixture_meV_per_atom": 12}, "structure": {"cell": {"a": 4.142, "c": 10.095}, "sites": [["La", "2a", 0, 0, 0], ["Mn", "2c", 0, 0.5, 0.25], ["Ni", "2d", 0, 0.5, 0.75], ["Si", "4e", 0, 0, 0.3759]], "relaxed_in": "r²SCAN", "before_relaxation": {"source": "a calculated one from the Open Quantum Materials Database", "space_group": "I-4m2", "cell": {"a": 4.042, "c": 10.02}, "sites": [["La", "2a", 0, 0, 0], ["Mn", "2c", 0, 0.5, 0.25], ["Ni", "2d", 0, 0.5, 0.75], ["Si", "4e", 0, 0, 0.3645]]}}, "notes_on_the_results": {"notes": ["The formation energy is relative to double hcp La, antiferromagnetic δ-Mn (lower in r²SCAN than its usual form), ferromagnetic fcc Ni and diamond Si."]}, "run_times": {"relaxation_and_ground_state": ["The learned potential PET-OMat, first guess at the structure, which DFT may not use (5 atoms): 11 s on 4 vCPUs (AMD EPYC).", "r²SCAN single point, 7 runs (spin-polarised): from 7 s (5 atoms, 128 k-points) to 28 s (10 atoms, 256 k-points, light settings) on 4 vCPUs (AMD EPYC), summing to 1.9 min.", "r²SCAN single point, 4 runs (spin-polarised): from 12 s (10 atoms, 256 k-points, light settings) to 41 s (20 atoms, 288 k-points) on 16 vCPUs (AMD EPYC), summing to 1.8 min.", "r²SCAN relaxation (5 atoms, 512 k-points, spin-polarised, 7 steps): 26 s on 4 vCPUs (AMD EPYC).", "r²SCAN relaxation, 2 runs (spin-polarised, 5 steps): 20 s (10 atoms, 240 k-points) and 44 s (20 atoms, 120 k-points) on 16 vCPUs (AMD EPYC).", "r²SCAN single point with band energies (5 atoms, 972 k-points, bands at 210 k-points, spin-polarised): 16 s on 16 vCPUs (AMD EPYC).", "Together these used 59 vCPU-minutes."]}}